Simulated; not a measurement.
{"fragment": "CH3NCH2", "formula": "C2H5N", "face": "Ir(111)", "about": "Part of a network of reactions for the thermal atomic layer deposition of Ir on itself. The slab was cut from the crystal at rev-vdW-DF2's lattice (a = 3.859 Å), and is 11.1 Å thick, with its lowest 67% of atoms held. In rev-vdW-DF2's tests of this slab with Cl, CO and an adatom, a finer k-mesh than the energies' moved an energy of adsorption by up to 0.02 eV (1.0%), a wider cell (where the site was the same) by 0.05 eV (2.3%), and more held layers by 0.06 eV (2.9%), where the percentages are of those energies' mean size.", "method": "Plane-wave PAW DFT. rev-vdW-DF2 made the structures and vibrations, from starts that learned potentials proposed, and r²SCAN+rVV10, optB88-vdW and RPBE are single points on those structures. optB88-vdW is close kin to rev-vdW-DF2, so their agreement shows little, and RPBE has no dispersion, so it binds large fragments too weakly. A star marks what is adsorbed. Each fragment is alone in its cell on a clean face, where a film that grows is crowded and rough. Energies are electronic, with no zero-point energy unless they say so. The slab is Ir96, with its lowest 64 atoms held, in a cell of 1.03 nm² by 27.5 Å, with a dipole correction. Its k-mesh is 2×2 shifted for structures and 3×3 shifted for energies, which are extrapolated from a Gaussian smearing of 0.2 eV. Each energy had a search for lower electronic states. rev-vdW-DF2's also tested for a magnet, and the other methods have spin only where it found one. Free molecules and solids were relaxed in rev-vdW-DF2 too, in cells and meshes of their own, and each method has one cutoff for them and the slab. Atoms count as bonded within 1.22 times the sum of their covalent radii plus 0.1 Å, and hollows of different stacking aren't told apart. Wavenumbers are with the slab held still, so by the reduced mass the stretch of a bond to one of its atoms is too low, by up to about half where that atom is much the lighter.", "search": "The learned potential PET-MAD relaxed 112 starts, which were made by docking it at random sites. It then tried 64 changes to the lowest. Another learned potential relaxed 144 more starts. DFT relaxed 2 of the proposed structures.", "known_errors": ["Against 9 binding energies of H, O and small molecules on Ru, Rh and Ir, derived from measurements, the mean absolute error was 0.33 eV (29% of the mean size) in rev-vdW-DF2, 0.49 (43%) in r²SCAN+rVV10, 0.33 (29%) in optB88-vdW and 0.29 (25%) in RPBE. In rev-vdW-DF2, all of them were too strong. RPBE's error is mostly that of NH₃ and two alkanes, which it binds too weakly or not at all. In rev-vdW-DF2, 7 differences between them of over 0.2 eV (0.61 on average) were 25% off, and 100% had the right sign. So rev-vdW-DF2 missed our pass mark (0.2 eV and 25%, with differences under 50% off and 85% right in sign). Trends between faces are barely tested. No measured case had a halogen, a precursor or a large ligand, or was on Mo or a compound.", "A random 75 early fragments were searched again, about three times as hard and from another seed. In rev-vdW-DF2 that found a state over 0.1 eV lower (3% of a mean formation energy) in 6 of them, by at most 0.8 eV. The larger ones among them had had about 50 to 65 starts on PET-MAD, where later ones have 112."], "first_starts_that_became_something_else_on_PET-MAD": {"CH3NCH* + H*": 5}, "adsorption_energy_eV": {"reaction": "CH3NCH2(g) → CH3NCH2*", "rev-vdW-DF2": -1.98, "r²SCAN+rVV10": -2.27, "optB88-vdW": -1.9, "RPBE": -0.85, "range": "1.42 eV, 81% of their mean size (0.37 eV without RPBE)", "signs": "agree"}, "formation_energy_eV": {"reaction": "2 CH4(g) + NH3(g) → CH3NCH2* + 3 H2(g)", "rev-vdW-DF2": 1.13, "r²SCAN+rVV10": 1.22, "optB88-vdW": 1.14, "RPBE": 2.47, "range": "1.34 eV, 90% of their mean size (0.09 eV without RPBE)", "signs": "agree"}, "desorption": {"about": "Whole, by detailed balance with an ideal gas, assuming that every collision sticks with no barrier, on 15 sites a nm². It may react sooner. The adsorbate's atoms vibrate harmonically on a rigid slab, with imaginary modes and those under 50 cm⁻¹ raised to that, which understates the entropy of what is loosely bound.", "°C": [200, 300, 400], "rev-vdW-DF2_zero_point_change_on_adsorbing_eV": 0.07, "free_energy_of_adsorption_at_10_Pa_eV": {"rev-vdW-DF2": [-0.56, -0.27, 0.01], "r²SCAN+rVV10": [-0.85, -0.56, -0.28], "optB88-vdW": [-0.48, -0.2, 0.08], "RPBE": [0.57, 0.86, 1.14]}, "log10_rate_constant_per_s": {"rev-vdW-DF2": [-1.9, 1.6, 4.1], "r²SCAN+rVV10": [-5.0, -0.9, 1.9], "optB88-vdW": [-1.1, 2.3, 4.6], "RPBE": [10.2, 11.6, 12.6], "range": [15.2, 12.5, 10.7], "range_without_RPBE": [3.9, 3.2, 2.7]}}, "in_rev-vdW-DF2": {"bonded": "C to 1 Ir; N to 2 Ir", "bonds_to_the_slab_Å": {"C1–Ir(s)": [2.09], "N4–Ir(s)": [2.1, 2.11]}, "own_bonds_Å": {"C1–H2": 1.1, "C1–H3": 1.1, "C1–N4": 1.46, "N4–C5": 1.47, "C5–H6": 1.1, "C5–H7": 1.1, "C5–H8": 1.1}, "bader_charge_e": -0.27, "bader_charges_e": {"C1": 0.19, "H2": 0.03, "H3": 0.03, "N4": -0.92, "C5": 0.31, "H6": 0.03, "H7": 0.03, "H8": 0.03}, "work_function_eV": {"clean": 5.75, "with_it": 4.93}, "d_band_centre_of_the_bonded_atoms_when_clean_eV": -2.13, "largest_move_of_a_slab_atom_Å": 0.1, "wavenumbers_cm-1": "143 185 220 240 315 406 427 600 725 894 1045 1062 1094 1129 1162 1377 1404 1405 1419 2902 2910 2974 2978 2988", "poses_and_their_eV_above_it_on_the_structures_mesh": [["C to 1 Ir; N to 2 Ir", 0.0], ["N to 1 Ir", 0.49]], "structure_Å": "C1 0.00 0.00 2.01; H2 -0.91 0.28 2.57; H3 0.91 0.28 2.57; N4 0.00 -1.43 1.69; C5 -0.01 -2.33 2.84; H6 0.89 -2.15 3.46; H7 0.00 -3.38 2.50; H8 -0.91 -2.14 3.45; Ir(s) -0.01 0.79 0.07; Ir(s) 1.35 -1.65 0.09; Ir(s) -1.36 -1.64 0.09"}, "run_times": ["a search for a fragment's poses with the learned potential PET-MAD (104 atoms): 459 s on 16 vCPUs (AMD EPYC).", "relaxations with a learned potential, and not DFT (104 atoms): 24 s on one shared H100.", "rev-vdW-DF2 relaxation of a slab, 3 runs (96 to 104 atoms): 58 to 188 s each on 16 vCPUs (AMD EPYC).", "rev-vdW-DF2 single point on a slab, with a search for lower electronic states, 3 runs (96 to 104 atoms): 30 to 734 s each on 16 vCPUs (AMD EPYC).", "r²SCAN+rVV10 single point on a slab, with a search for lower electronic states, 2 runs (96 to 104 atoms): 206 to 334 s each on 16 vCPUs (AMD EPYC).", "optB88-vdW single point on a slab, with a search for lower electronic states, 2 runs (96 to 104 atoms): 52 to 126 s each on 16 vCPUs (AMD EPYC).", "RPBE single point on a slab, with a search for lower electronic states, 2 runs (96 to 104 atoms): 39 to 80 s each on 16 vCPUs (AMD EPYC).", "rev-vdW-DF2 force constants of an adsorbate by finite differences in the DFT code, 2 runs (104 atoms): 622 to 651 s each on 16 vCPUs (AMD EPYC)."]}